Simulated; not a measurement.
{"formula": "Cs2MnV2O6Br2", "space_group": "Cmm2", "property": "refractive index and optical absorption", "method": {"name": "r²SCAN+U by independent particles, moved to HSE06's gap, without excitons, local fields, phonons or spin–orbit coupling", "program": "dft", "known_error": "We have no test on magnets, and in our tests on 54 other crystals with direct gaps over 1.2 eV, it missed the refractive index measured below the gap by 3% on average."}, "notes": ["In a magnet one shift for all transitions is crude, and those within an ion's own shell, which colour many such crystals, are missing.", "The onsets share the error of HSE06's gap. In our tests on 44 magnetic insulators of 3d metals, HSE06 missed the measured gap, mostly an edge of absorption, by 0.7 eV on average, and was usually too wide.", "The remaining notes are on the crystal's structure and ground state.", "In our tests on oxides of divalent Mn or Ni, the gap in r²SCAN with a U was mostly too narrow, by up to 1.8 eV.", "r²SCAN+U can choose the wrong magnetic order, or give one to a crystal that really has none."], "caution": "Some of these results are doubtful; see the notes after them.", "structure": {"cell": {"a": 5.671, "b": 17.862, "c": 5.724}, "sites": [["Cs", "4e", 0, 0.3656, 0], ["Mn", "2a", 0, 0, 0.467], ["V", "4e", 0, 0.1999, 0.4943], ["O", "4c", 0.25, 0.25, 0.3833], ["O", "4e", 0, 0.1117, 0.3972], ["O", "4e", 0, 0.2018, 0.7769], ["Br", "2a", 0, 0, 0.9275], ["Br", "2b", 0, 0.5, 0.4745]], "relaxed_in": "r²SCAN+U (U = 1.7 eV on Mn and 1 eV on V)", "starting_structure": "a calculated one from the Materials Project"}, "values": {"refractive_index_at_long_wavelengths": 1.86, "electronic_permittivity": 3.46, "refractive_index_at_589_nm": 1.91, "refractive_index_at_589_nm_by_polarisation": {"along a": 1.86, "along b": 1.95, "along c": 1.93}, "birefringence_at_long_wavelengths": 0.081, "birefringence_at_589_nm": 0.097, "abbe_number": 20, "onset_of_direct_absorption_at_1_per_μm_eV": 3.17, "onset_above_band_gap_eV": 0.02, "onset_of_direct_absorption_at_10_per_μm_eV": 4.57, "direct_absorption_at_589_nm_per_μm": 0, "efficiency_of_an_ideal_solar_cell_0.5_μm_thick_by_direct_absorption_percent": 2.2}, "ground_state": {"method": "r²SCAN+U", "program": "dft", "energy_above_hull_meV_per_atom": 11, "magnetic_order": "antiferromagnetic"}, "notes_on_the_results": {"notes": ["Every transition is moved up by 0.92 eV, which makes the least direct gap 3.17 eV, as in HSE06. That is also its band gap, to within 0.02 eV.", "The transition across r²SCAN+U's least direct gap is forbidden or nearly so: its Kane energy 2|p|²/m is under 0.01 eV. The first transition at that point whose mean Kane energy is 1 eV or more lies 2.33 eV higher.", "The polarisations' onsets lie close together: their spread, from where one reaches 1 per μm to where all do, is 0.03 eV.", "Up to 10 eV, the mean ε₂, smoothed, has peaks of 1.8 at 4.7 eV, 3.3 at 6.1 eV and 4.1 at 9.1 eV.", "Sunlight (AM1.5G) offers 1.2 mA/cm² above the band gap of 3.16 eV, of which a film 500 nm thick on a mirror, with no reflection at its front, absorbs 0.9. With only the radiative loss of a perfect absorber with that gap, a film's efficiency would be 2.2%.", "The order of its spins splits polarisations that the given structure makes alike, so the spread of the onsets is unsure, and the birefringence may owe something to that order."]}, "run_times": {"this_property": ["HSE06 single point with band energies (26 atoms, 12 k-points, bands at 4 k-points, spin-polarised): 91 s on 16 vCPUs (AMD EPYC).", "r²SCAN+U single point with independent-particle optics, 2 runs (26 atoms, 96 k-points, spin-polarised): 1.7 min (1 k-point for the optics, 73 empty bands) and 2.0 h (138 empty bands) on 16 vCPUs (AMD EPYC).", "Together these used 33 vCPU-hours."]}}